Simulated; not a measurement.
{"fragment": "Al(CH3CH(CH2)CH3)3", "formula": "AlC12H27", "abbreviations": {"CH3CH(CH2)CH3": "isobutyl, C4H9"}, "face": "θ-CuAl₂(101)", "about": "Part of a network of reactions for the thermal atomic layer deposition of CuAl2 on itself. The slab was cut from the crystal at rev-vdW-DF2's lattice (a = 6.044, c = 4.870 Å), and is 6.3 Å thick, with its lowest 42% of atoms held and Al and Cu outermost. In rev-vdW-DF2 its surface energy is 20% above that of the lowest face that was tried, (001), at chemical potentials midway between those of the film's equilibria with its two neighbouring solids. In rev-vdW-DF2's tests of this slab with Cl, CO and an adatom, a finer k-mesh than the energies' moved an energy of adsorption by up to 0.03 eV (2.5%), a wider cell (where the site was the same) by 0.01 eV (1.1%), and more held layers by 0.11 eV (10.4%), where the percentages are of those energies' mean size. By rev-vdW-DF2's static energies this ending would take up more Al even at the film's Al-poor limit, so a lone fragment here binds to a face that would probably be partly covered. The film is taken to be this form of the crystal, though it may grow in another, or be amorphous.", "method": "Plane-wave PAW DFT. rev-vdW-DF2 made the structures and vibrations, from starts that learned potentials proposed, and r²SCAN+rVV10, optB88-vdW and RPBE are single points on those structures. optB88-vdW is close kin to rev-vdW-DF2, so their agreement shows little, and RPBE has no dispersion, so it binds large fragments too weakly. A star marks what is adsorbed. Each fragment is alone in its cell on a clean face, where a film that grows is crowded and rough. Energies are electronic, with no zero-point energy unless they say so. The slab is Al64Cu32, with its lowest 40 atoms held, in a cell of 1.88 nm² by 25 Å, with a dipole correction. Its k-mesh is 2×2 shifted for structures and 2×2 shifted for energies, which are extrapolated from a Gaussian smearing of 0.2 eV. Each energy had a search for lower electronic states. rev-vdW-DF2's also tested for a magnet, and the other methods have spin only where it found one. Free molecules and solids were relaxed in rev-vdW-DF2 too, in cells and meshes of their own, and each method has one cutoff for them and the slab. Atoms count as bonded within 1.22 times the sum of their covalent radii plus 0.1 Å, and hollows of different stacking aren't told apart. Wavenumbers are with the slab held still, so by the reduced mass the stretch of a bond to one of its atoms is too low, by up to about half where that atom is much the lighter.", "search": "The learned potential PET-MAD relaxed 112 starts, which were made by bringing the free molecule down onto the face, and as that could put its centre on the slab, 72 more that were docked. It then tried 96 changes to the lowest. Another learned potential relaxed 144 more starts. DFT relaxed 4 of the proposed structures. Its metal stayed off the slab. ", "known_errors": ["Against 9 binding energies of H, O and small molecules on Ru, Rh and Ir, derived from measurements, the mean absolute error was 0.33 eV (29% of the mean size) in rev-vdW-DF2, 0.49 (43%) in r²SCAN+rVV10, 0.33 (29%) in optB88-vdW and 0.29 (25%) in RPBE. In rev-vdW-DF2, all of them were too strong. RPBE's error is mostly that of NH₃ and two alkanes, which it binds too weakly or not at all. In rev-vdW-DF2, 7 differences between them of over 0.2 eV (0.61 on average) were 25% off, and 100% had the right sign. So rev-vdW-DF2 missed our pass mark (0.2 eV and 25%, with differences under 50% off and 85% right in sign). Trends between faces are barely tested. No measured case had a halogen, a precursor or a large ligand, or was on Mo or a compound.", "In all 26 whole reactions that were checked against tabulated enthalpies (of metal halides, carbonyls and RuO₄), all four methods put the way from the gaseous precursor to the film too far uphill, by a mean 1.6 to 1.9 eV a molecule (47% to 57% of the mean size). Their spread doesn't show this error, and how it's shared among the steps is unknown.", "A random 75 early fragments were searched again, about three times as hard and from another seed. In rev-vdW-DF2 that found a state over 0.1 eV lower (3% of a mean formation energy) in 6 of them, by at most 0.8 eV. The larger ones among them had had about 50 to 65 starts on PET-MAD, where later ones have 112."], "first_starts_that_became_something_else_on_PET-MAD": {"Al(CH3CH(CH2)CH3)2* + CH3CH(CH2)CH3*": 4}, "adsorption_energy_eV": {"reaction": "Al(CH3CH(CH2)CH3)3(g) → Al(CH3CH(CH2)CH3)3*", "rev-vdW-DF2": -1.13, "r²SCAN+rVV10": -1.15, "optB88-vdW": -1.31, "RPBE": 0.48, "range": "1.79 eV, 176% of their mean size (0.18 eV without RPBE)", "signs": "differ, but only by RPBE's"}, "formation_energy_eV": {"reaction": "Al(solid) + 12 CH4(g) → Al(CH3CH(CH2)CH3)3* + 10.5 H2(g)", "rev-vdW-DF2": 6.67, "r²SCAN+rVV10": 7.62, "optB88-vdW": 6.27, "RPBE": 10.13, "range": "3.86 eV, 50% of their mean size (1.35 eV without RPBE)", "signs": "agree"}, "desorption": {"about": "Whole, by detailed balance with an ideal gas, assuming that every collision sticks with no barrier, on 15 sites a nm². It may react sooner. The adsorbate's atoms vibrate harmonically on a rigid slab, with imaginary modes and those under 50 cm⁻¹ raised to that, which understates the entropy of what is loosely bound.", "°C": [200, 300, 400], "rev-vdW-DF2_zero_point_change_on_adsorbing_eV": -0.03, "free_energy_of_adsorption_at_10_Pa_eV": {"rev-vdW-DF2": [0.24, 0.52, 0.8], "r²SCAN+rVV10": [0.22, 0.5, 0.78], "optB88-vdW": [0.06, 0.34, 0.62]}, "log10_rate_constant_per_s": {"rev-vdW-DF2": [6.3, 8.3, 9.7], "r²SCAN+rVV10": [6.1, 8.1, 9.5], "optB88-vdW": [4.4, 6.7, 8.3], "range": [1.9, 1.6, 1.4]}, "unbound_at_this_structure_or_too_weakly_bound_for_a_rate_in": ["RPBE"]}, "in_rev-vdW-DF2": {"bonded": "Al to 1 Al and 1 Cu", "bonds_to_the_slab_Å": {"Al1–Cu(s)": [2.77], "Al1–Al(s)": [2.99]}, "own_bonds_Å": {"Al1–C2": 2.01, "C2–C5": 1.54, "C5–C7": 1.53, "C5–C11": 1.53, "Al1–C15": 2.02, "C15–C18": 1.53, "C18–C20": 1.53, "C18–C24": 1.53, "Al1–C28": 2.04, "C28–C31": 1.54, "C31–C33": 1.53, "C31–C37": 1.53}, "bader_charge_e": -0.22, "bader_charges_e": {"Al1": 2.12, "C2": -0.64, "C5": 0.08, "C7": 0.02, "C11": 0.02, "C15": -0.64, "C18": 0.07, "C20": 0.02, "C24": 0.02, "C28": -0.68, "C31": 0.08, "C33": 0.02, "C37": 0.01}, "work_function_eV": {"clean": 4.58, "with_it": 4.53}, "d_band_centre_of_the_bonded_atoms_when_clean_eV": -3.3, "largest_move_of_a_slab_atom_Å": 0.06, "wavenumbers_cm-1": "24 30 38 47 47 55 62 63 66 70 79 91 115 132 152 165 194 221 226 237 239 244 263 272 290 338 344 368 377 389 409 419 422 538 565 592 612 637 667 801 805 807 886 889 895 929 930 935 937 940 941 977 990 994 1026 1041 1047 1124 1127 1134 1149 1153 1155 1180 1183 1186 1253 1272 1280 1289 1296 1299 1341 1342 1344 1356 1360 1361 1372 1381 1382 1426 1427 1429 1432 1432 1434 1443 1445 1445 1449 1451 1453 2592 2757 2821 2827 2866 2877 2879 2904 2909 2912 2913 2916 2921 2924 2932 2973 2973 2976 2981 2984 2984 2986 2991 2993 3015 3015 3018", "poses_and_their_eV_above_it_on_the_structures_mesh": [["Al to 1 Al and 1 Cu", 0.0], ["Al to 1 Al and 1 Cu", 0.02]], "structure_Å": "Al1 0.00 0.00 2.42; C2 -1.94 -0.51 2.57; H3 -1.99 -1.59 2.32; H4 -2.50 0.00 1.76; C5 -2.69 -0.26 3.90; H6 -2.03 -0.54 4.75; C7 -3.95 -1.12 3.99; H8 -3.71 -2.20 3.91; H9 -4.65 -0.88 3.17; H10 -4.49 -0.96 4.94; C11 -3.06 1.22 4.06; H12 -3.72 1.54 3.23; H13 -2.17 1.87 4.04; H14 -3.59 1.40 5.00; C15 1.38 -1.31 3.07; H16 1.66 -0.96 4.09; H17 2.30 -1.18 2.47; C18 1.04 -2.80 3.16; H19 0.50 -3.10 2.22; C20 0.07 -3.11 4.31; H21 -0.84 -2.51 4.24; H22 -0.22 -4.17 4.31; H23 0.56 -2.89 5.27; C24 2.28 -3.69 3.23; H25 2.94 -3.52 2.37; H26 2.86 -3.47 4.14; H27 2.01 -4.76 3.24; C28 0.43 1.90 3.01; H29 0.30 1.77 4.11; H30 -0.39 2.59 2.72; C31 1.78 2.60 2.77; H32 1.97 2.63 1.67; C33 2.95 1.85 3.40; H34 3.89 2.39 3.25; H35 3.08 0.84 2.97; H36 2.80 1.74 4.49; C37 1.75 4.05 3.25; H38 1.56 4.09 4.34; H39 2.70 4.57 3.05; H40 0.94 4.62 2.76; Cu(s) 0.04 -0.64 -0.28; Al(s) -0.02 1.81 0.04"}, "doubts": ["Some of these results are doubtful; see the notes after them."], "notes_on_the_results": {"doubts": ["In DFT 1 of its 4 starts didn't stay whole, and the lowest of those became Al(CH3CH(CH2)CH3)2* + CH3CH(CH2)CH3*, so this minimum may be a high and short-lived one, whose energy is no guide to how strongly the face binds it."]}, "run_times": ["a search for a fragment's poses with the learned potential PET-MAD (136 atoms): 2,924 s on 16 vCPUs (AMD EPYC).", "relaxations with a learned potential, and not DFT (136 atoms): 20 s on one shared H100.", "rev-vdW-DF2 relaxation of a slab, 5 runs (96 to 136 atoms): 142 to 1,239 s each on 16 vCPUs (AMD EPYC, Intel Xeon).", "rev-vdW-DF2 single point on a slab, with a search for lower electronic states, 3 runs (96 to 136 atoms): 40 to 209 s each on 16 vCPUs (Intel Xeon).", "r²SCAN+rVV10 single point on a slab, with a search for lower electronic states, 2 runs (96 to 136 atoms): 136 to 339 s each on 16 vCPUs (Intel Xeon).", "optB88-vdW single point on a slab, with a search for lower electronic states, 2 runs (96 to 136 atoms): 31 to 47 s each on 16 vCPUs (AMD EPYC).", "RPBE single point on a slab, with a search for lower electronic states, 2 runs (96 to 136 atoms): 27 to 32 s each on 16 vCPUs (AMD EPYC).", "rev-vdW-DF2 force constants of an adsorbate by finite differences in the DFT code, 7 runs (136 atoms): 755 to 1,490 s each on 16 vCPUs (AMD EPYC, Intel Xeon)."]}